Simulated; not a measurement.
{"formula": "BaCaCuF7", "space_group": "P2_1/c", "property": "band gap", "method": {"name": "HSE06, without phonons or spin–orbit coupling", "program": "dft", "known_error": "In our tests on 44 magnetic insulators of 3d metals, HSE06 missed the measured gap, mostly an edge of absorption, by 0.7 eV on average, and was usually too wide."}, "notes": ["Excitations within a partly filled d shell can absorb light far below this gap.", "Coordinates of k are in the reciprocal axes of the conventional cell.", "The remaining notes are on the crystal's structure and ground state.", "r²SCAN can choose the wrong magnetic order, or give one to a crystal that really has none."], "caution": "The crystal's structure or ground state is in some doubt; see the notes after the results.", "values": {"band_gap_eV": 3.62, "gap_type": "indirect", "valence_top_at": "zone-boundary point k = (0, 0.5, 0.5)", "conduction_bottom_at": "zone-boundary point k = (0.5, 0.5, 0)", "least_direct_gap_eV": 3.69, "least_direct_gap_at": "zone-boundary point k = (0.5, 0, 0)"}, "structure": {"cell": {"a": 5.484, "b": 10.86, "c": 9.375, "beta": 92.14}, "sites": [["Ba", "4e", 0.232, 0.1529, 0.4805], ["Ca", "4e", 0.2251, 0.5768, 0.3619], ["Cu", "4e", 0.3085, 0.655, 0.6972], ["F", "4e", 0.0305, 0.732, 0.7736], ["F", "4e", 0.1123, 0.5266, 0.1438], ["F", "4e", 0.1426, -0.0213, 0.1086], ["F", "4e", 0.2291, 0.7406, 0.5273], ["F", "4e", 0.4136, 0.1048, 0.9058], ["F", "4e", 0.3998, 0.5563, 0.8532], ["F", "4e", 0.5036, 0.7126, 0.2717]], "relaxed_in": "r²SCAN", "starting_structure": "a calculated one from the Materials Project"}, "ground_state": {"method": "r²SCAN", "program": "dft", "energy_above_hull_meV_per_atom": 16, "band_gap_eV": 1.89, "magnetic_order": "antiferromagnetic"}, "notes_on_the_results": {"notes": ["The remaining notes are on the crystal's structure and ground state.", "The crystal's relaxation moved far from the starting structure."]}, "run_times": {"this_property": ["HSE06 single point with band energies (40 atoms, 16 k-points, bands at 5 k-points, spin-polarised): 2.0 min on 32 vCPUs (AMD EPYC)."]}}